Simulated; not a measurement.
{"formula": "Li6AsS5I", "space_group": "Cc", "property": "Raman spectrum", "method": {"name": "harmonic modes at Γ, from force constants, Born charges and Raman tensors by perturbation theory in r²SCAN, with Placzek's formula for a powder's areas at 532 nm and 300 K, off resonance", "program": "The DFT code, with our own scripts for the modes, their symmetries and their areas", "known_error": "In our tests on 40 insulators, half of 110 measured Raman lines were met within 1.4%, and nine in ten within 7%; the line of largest area was the one that is measured strongest in 8 of 10 crystals (whose spectra we took from memory), and no efficiency was set against a measured one."}, "notes": ["Strongest means of largest area. Widths aren't calculated, and a narrow line may stand taller.", "Only a few kinds of bond are examined in naming a mode's motion, so it may also stretch others.", "Polar modes are given at their transverse frequencies, with only the Raman area that is scattered within about 15 cm⁻¹ of those. Their longitudinal and oblique waves scatter at other frequencies, and are left out of the lines, the total and the shares.", "Stability away from Γ wasn't calculated.", "The values leave out spin–orbit coupling.", "The remaining notes are on the crystal's structure and ground state.", "The gap in r²SCAN is typically 20 to 30% too narrow, by our tests.", "With spin–orbit coupling a gap in r²SCAN is usually too narrow, so it needn't be nearer the real one than the gap without."], "caution": "Some of these results are doubtful; see the notes after them.", "values": {"lines_allowed_by_symmetry": 75, "strongest_line_cm-1": 385, "strongest_line_percent_of_area": 50, "strongest_line_efficiency_1e-9_per_cm_per_sr": 1300, "total_efficiency_1e-9_per_cm_per_sr": 2600, "lines": [{"frequency_cm-1": 49, "symmetry": "A″", "area_percent_of_strongest": null, "kinetic_energy_and_motion": "I 45%, S 32%"}, {"frequency_cm-1": 50, "symmetry": "A′", "area_percent_of_strongest": null, "kinetic_energy_and_motion": "I 56%, S 25%"}, {"frequency_cm-1": 57, "symmetry": "A″", "area_percent_of_strongest": "<1", "kinetic_energy_and_motion": "I 92%"}, {"frequency_cm-1": 65, "symmetry": "A″", "area_percent_of_strongest": "<1", "kinetic_energy_and_motion": "I 53%, S 25%, As 17%"}, {"frequency_cm-1": 65, "symmetry": "A′", "area_percent_of_strongest": "<1", "kinetic_energy_and_motion": "I 36%, S 33%, As 25%"}, {"frequency_cm-1": 72, "symmetry": "A′", "area_percent_of_strongest": "<1", "kinetic_energy_and_motion": "I 66%, S 17%"}, {"frequency_cm-1": 73, "symmetry": "A′", "area_percent_of_strongest": "<1", "kinetic_energy_and_motion": "I 63%, S 18%"}, {"frequency_cm-1": 74, "symmetry": "A″", "area_percent_of_strongest": "<1", "kinetic_energy_and_motion": "I 65%, S 17%, As 16%"}, {"frequency_cm-1": 91, "symmetry": "A″", "area_percent_of_strongest": "<1", "kinetic_energy_and_motion": "S 68%, Li 30%; turns AsS₄ groups"}, {"frequency_cm-1": 96, "symmetry": "A′", "area_percent_of_strongest": "<1", "kinetic_energy_and_motion": "S 80%, Li 16%; turns AsS₄ groups"}, {"frequency_cm-1": 96, "symmetry": "A″", "area_percent_of_strongest": "<1", "kinetic_energy_and_motion": "S 71%, Li 21%; turns AsS₄ groups"}, {"frequency_cm-1": 99, "symmetry": "A″", "area_percent_of_strongest": "<1", "kinetic_energy_and_motion": "S 58%, As 34%; shifts AsS₄ groups"}, {"frequency_cm-1": 100, "symmetry": "A′", "area_percent_of_strongest": 1, "kinetic_energy_and_motion": "S 71%, Li 27%; turns AsS₄ groups"}, {"frequency_cm-1": 108, "symmetry": "A′", "area_percent_of_strongest": "<1", "kinetic_energy_and_motion": "S 72%, Li 20%; turns AsS₄ groups"}, {"frequency_cm-1": 109, "symmetry": "A″", "area_percent_of_strongest": "<1", "kinetic_energy_and_motion": "S 70%, Li 22%; turns AsS₄ groups"}, {"frequency_cm-1": 122, "symmetry": "A″", "area_percent_of_strongest": "<1", "kinetic_energy_and_motion": "Li 52%, S 37%"}, {"frequency_cm-1": 125, "symmetry": "A′", "area_percent_of_strongest": 4, "kinetic_energy_and_motion": "Li 70%, S 26%"}, {"frequency_cm-1": 131, "symmetry": "A′", "area_percent_of_strongest": 4, "kinetic_energy_and_motion": "S 54%, Li 26%, As 18%"}, {"frequency_cm-1": 132, "symmetry": "A″", "area_percent_of_strongest": 1, "kinetic_energy_and_motion": "Li 45%, S 43%"}, {"frequency_cm-1": 135, "symmetry": "A′", "area_percent_of_strongest": 2, "kinetic_energy_and_motion": "S 48%, Li 37%"}, {"frequency_cm-1": 137, "symmetry": "A′", "area_percent_of_strongest": 2, "kinetic_energy_and_motion": "Li 60%, S 32%"}, {"frequency_cm-1": 140, "symmetry": "A″", "area_percent_of_strongest": 1, "kinetic_energy_and_motion": "Li 54%, S 42%"}, {"frequency_cm-1": 148, "symmetry": "A″", "area_percent_of_strongest": 1, "kinetic_energy_and_motion": "S 50%, Li 43%"}, {"frequency_cm-1": 153, "symmetry": "A′", "area_percent_of_strongest": 2, "kinetic_energy_and_motion": "Li 50%, S 43%"}, {"frequency_cm-1": 162, "symmetry": "A″", "area_percent_of_strongest": 2, "kinetic_energy_and_motion": "S 59%, Li 36%"}, {"frequency_cm-1": 169, "symmetry": "A″", "area_percent_of_strongest": "<1", "kinetic_energy_and_motion": "Li 59%, S 37%"}, {"frequency_cm-1": 172, "symmetry": "A′", "area_percent_of_strongest": 2, "kinetic_energy_and_motion": "S 71%, Li 28%; bends AsS₄ groups"}, {"frequency_cm-1": 182, "symmetry": "A′", "area_percent_of_strongest": 5, "kinetic_energy_and_motion": "S 52%, Li 45%"}, {"frequency_cm-1": 187, "symmetry": "A″", "area_percent_of_strongest": 1, "kinetic_energy_and_motion": "Li 47%, S 47%"}, {"frequency_cm-1": 195, "symmetry": "A″", "area_percent_of_strongest": 3, "kinetic_energy_and_motion": "S 69%, Li 26%; bends AsS₄ groups"}, {"frequency_cm-1": 196, "symmetry": "A′", "area_percent_of_strongest": 2, "kinetic_energy_and_motion": "S 51%, Li 41%; bends AsS₄ groups"}, {"frequency_cm-1": 208, "symmetry": "A″", "area_percent_of_strongest": 3, "kinetic_energy_and_motion": "S 51%, Li 45%"}, {"frequency_cm-1": 209, "symmetry": "A′", "area_percent_of_strongest": 2, "kinetic_energy_and_motion": "Li 55%, S 39%"}, {"frequency_cm-1": 212, "symmetry": "A″", "area_percent_of_strongest": "<1", "kinetic_energy_and_motion": "S 53%, Li 36%; bends AsS₄ groups"}, {"frequency_cm-1": 227, "symmetry": "A″", "area_percent_of_strongest": "<1", "kinetic_energy_and_motion": "S 51%, Li 40%"}, {"frequency_cm-1": 228, "symmetry": "A′", "area_percent_of_strongest": "<1", "kinetic_energy_and_motion": "Li 89%"}, {"frequency_cm-1": 230, "symmetry": "A′", "area_percent_of_strongest": 1, "kinetic_energy_and_motion": "Li 67%, S 32%"}, {"frequency_cm-1": 246, "symmetry": "A″", "area_percent_of_strongest": "<1", "kinetic_energy_and_motion": "S 51%, Li 48%"}, {"frequency_cm-1": 247, "symmetry": "A′", "area_percent_of_strongest": "<1", "kinetic_energy_and_motion": "S 68%, Li 28%"}, {"frequency_cm-1": 258, "symmetry": "A′", "area_percent_of_strongest": 1, "kinetic_energy_and_motion": "S 68%, Li 28%"}, {"frequency_cm-1": 261, "symmetry": "A″", "area_percent_of_strongest": 1, "kinetic_energy_and_motion": "S 64%, Li 33%"}, {"frequency_cm-1": 263, "symmetry": "A′", "area_percent_of_strongest": 1, "kinetic_energy_and_motion": "S 67%, Li 30%"}, {"frequency_cm-1": 291, "symmetry": "A″", "area_percent_of_strongest": "<1", "kinetic_energy_and_motion": "Li 80%, S 19%"}, {"frequency_cm-1": 297, "symmetry": "A′", "area_percent_of_strongest": "<1", "kinetic_energy_and_motion": "Li 76%, S 23%"}, {"frequency_cm-1": 299, "symmetry": "A″", "area_percent_of_strongest": "<1", "kinetic_energy_and_motion": "Li 84%, S 16%"}, {"frequency_cm-1": 302, "symmetry": "A′", "area_percent_of_strongest": "<1", "kinetic_energy_and_motion": "Li 86%"}, {"frequency_cm-1": 308, "symmetry": "A″", "area_percent_of_strongest": "<1", "kinetic_energy_and_motion": "Li 83%, S 16%"}, {"frequency_cm-1": 318, "symmetry": "A′", "area_percent_of_strongest": "<1", "kinetic_energy_and_motion": "Li 81%, S 19%"}, {"frequency_cm-1": 321, "symmetry": "A″", "area_percent_of_strongest": "<1", "kinetic_energy_and_motion": "Li 82%, S 17%"}, {"frequency_cm-1": 330, "symmetry": "A′", "area_percent_of_strongest": "<1", "kinetic_energy_and_motion": "Li 86%"}, {"frequency_cm-1": 333, "symmetry": "A″", "area_percent_of_strongest": "<1", "kinetic_energy_and_motion": "Li 87%"}, {"frequency_cm-1": 347, "symmetry": "A′", "area_percent_of_strongest": "<1", "kinetic_energy_and_motion": "Li 86%"}, {"frequency_cm-1": 347, "symmetry": "A″", "area_percent_of_strongest": "<1", "kinetic_energy_and_motion": "Li 82%, S 18%"}, {"frequency_cm-1": 349, "symmetry": "A′", "area_percent_of_strongest": "<1", "kinetic_energy_and_motion": "Li 87%"}, {"frequency_cm-1": 356, "symmetry": "A″", "area_percent_of_strongest": "<1", "kinetic_energy_and_motion": "Li 67%, S 33%"}, {"frequency_cm-1": 376, "symmetry": "A′", "area_percent_of_strongest": 1, "kinetic_energy_and_motion": "Li 84%"}, {"frequency_cm-1": 377, "symmetry": "A″", "area_percent_of_strongest": 1, "kinetic_energy_and_motion": "Li 81%, S 17%"}, {"frequency_cm-1": 385, "symmetry": "A′", "area_percent_of_strongest": 100, "kinetic_energy_and_motion": "S 93%; stretches As–S symmetrically"}, {"frequency_cm-1": 386, "symmetry": "A″", "area_percent_of_strongest": 2, "kinetic_energy_and_motion": "S 55%, Li 43%"}, {"frequency_cm-1": 387, "symmetry": "A′", "area_percent_of_strongest": 5, "kinetic_energy_and_motion": "Li 82%, S 17%"}, {"frequency_cm-1": 393, "symmetry": "A″", "area_percent_of_strongest": "<1", "kinetic_energy_and_motion": "Li 64%, S 31%"}, {"frequency_cm-1": 403, "symmetry": "A′", "area_percent_of_strongest": 6, "kinetic_energy_and_motion": "S 45%, Li 37%, As 17%; stretches As–S antisymmetrically"}, {"frequency_cm-1": 406, "symmetry": "A′", "area_percent_of_strongest": 7, "kinetic_energy_and_motion": "S 47%, Li 34%, As 19%; stretches As–S antisymmetrically"}, {"frequency_cm-1": 408, "symmetry": "A″", "area_percent_of_strongest": 3, "kinetic_energy_and_motion": "Li 55%, S 34%"}, {"frequency_cm-1": 413, "symmetry": "A″", "area_percent_of_strongest": 1, "kinetic_energy_and_motion": "S 52%, Li 32%, As 17%; stretches As–S antisymmetrically"}, {"frequency_cm-1": 417, "symmetry": "A′", "area_percent_of_strongest": 2, "kinetic_energy_and_motion": "S 51%, As 28%, Li 21%; stretches As–S antisymmetrically"}, {"frequency_cm-1": 418, "symmetry": "A″", "area_percent_of_strongest": 2, "kinetic_energy_and_motion": "S 45%, Li 29%, As 26%; stretches As–S antisymmetrically"}, {"frequency_cm-1": 424, "symmetry": "A″", "area_percent_of_strongest": 2, "kinetic_energy_and_motion": "Li 44%, S 33%, As 22%"}, {"frequency_cm-1": 426, "symmetry": "A′", "area_percent_of_strongest": 2, "kinetic_energy_and_motion": "Li 44%, S 34%, As 22%"}, {"frequency_cm-1": 433, "symmetry": "A′", "area_percent_of_strongest": 2, "kinetic_energy_and_motion": "Li 56%, S 26%, As 18%"}, {"frequency_cm-1": 446, "symmetry": "A″", "area_percent_of_strongest": 1, "kinetic_energy_and_motion": "Li 77%, S 17%"}, {"frequency_cm-1": 455, "symmetry": "A′", "area_percent_of_strongest": 1, "kinetic_energy_and_motion": "Li 80%"}, {"frequency_cm-1": 455, "symmetry": "A″", "area_percent_of_strongest": "<1", "kinetic_energy_and_motion": "Li 53%, S 32%"}, {"frequency_cm-1": 474, "symmetry": "A′", "area_percent_of_strongest": 3, "kinetic_energy_and_motion": "Li 96%"}, {"frequency_cm-1": 490, "symmetry": "A″", "area_percent_of_strongest": "<1", "kinetic_energy_and_motion": "Li 84%"}], "optical_modes_by_where_symmetry_allows_them": {"Raman and infrared": "37A′ + 38A″"}, "mean_electronic_permittivity": 3.98}, "structure": {"cell": {"a": 12.545, "b": 7.163, "c": 12.637, "beta": 108.96}, "sites": [["Li", "4a", 0, 0.0018, 0], ["Li", "4a", 0.0149, 0.4807, 0.4997], ["Li", "4a", 0.0173, 0.333, 0.2], ["Li", "4a", 0.1866, 0.249, 0.9214], ["Li", "4a", 0.2069, 0.01, 0.6928], ["Li", "4a", 0.2886, 0.4183, 0.1873], ["As", "4a", 0.2501, 0.2443, 0.4528], ["S", "4a", 0.067, 0.2352, 0.3941], ["S", "4a", 0.1232, 0.2519, 0.0802], ["S", "4a", 0.3036, 0.4925, 0.3855], ["S", "4a", 0.3125, 0.0025, 0.8926], ["S", "4a", 0.314, 0.2533, 0.6343], ["I", "4a", 0.0063, 0.2505, 0.6951]], "relaxed_in": "r²SCAN", "starting_structure": "a calculated one from the Materials Cloud three-dimensional crystals database, as copied in the data set Massive Atomic Diversity"}, "ground_state": {"method": "r²SCAN", "program": "dft", "energy_above_hull_meV_per_atom": 0, "magnetic_order": "none"}, "notes_on_the_results": {"notes": ["Its lines under 50 cm⁻¹ aren't counted among the strongest, in the shares or in the efficiencies. They lie close to the laser's own line, and their areas go nearly as the inverse square of an unsure frequency. As calculated, and in percent of the strongest line above 50 cm⁻¹, those areas are under 1 at 49 and under 1 at 50 cm⁻¹.", "In the vibration at 385 cm⁻¹, with the largest move of an atom taken as 0.1 Å, the first-order changes of length include +0.09 to +0.10 Å for As–S (2.17 Å long), −0.07 to +0.05 Å for Li–S (2.37 to 2.51 Å long, and changing most at 2.43) and 0.00 to +0.02 Å for Li–I (2.96 to 3.06 Å long, and changing most at 2.96).", "For the three strongest lines above 50 cm⁻¹, the sites with at least 15% of the kinetic energy are: S5 (27%), S1 (24%), S3 (22%) and S4 (21%) in the A′ line at 385 cm⁻¹; S5 (23%) and As (19%) in the A′ line at 406 cm⁻¹; S1 (22%), Li4 (18%) and As (17%) in the A′ line at 403 cm⁻¹. An element's sites are numbered in the structure's order.", "With a least direct gap of only 1.75 eV in r²SCAN, the Raman strengths are rough, and in our test a gap of 1.2 eV gave ZnO the wrong strongest line. They grow fast as a gap narrows, so any error in the gap shows in them, and a laser of 2.33 eV that is near the real gap, or above it, gives other strengths, by resonance.", "The remaining notes are on the crystal's structure and ground state.", "The competing phase LiI in space group P6_3mc has its ions in tetrahedra, and isn't the usual form, which is rock salt."]}, "run_times": {"this_property": ["r²SCAN DFPT Γ-point phonons, permittivity and Born charges with their ground state (26 atoms, 32 k-points, further k-points of its own for the field's response): 2.9 min on 16 vCPUs (Intel Xeon).", "r²SCAN DFPT Raman tensors and χ⁽²⁾ with their ground state (26 atoms, 32 k-points, 75-point k-mesh for the density and further k-points of its own for the field's response): 15 min on 16 vCPUs (Intel Xeon).", "Together these used 4.8 vCPU-hours."]}}